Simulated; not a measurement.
{"formula": "AgHgF4", "space_group": "I4/mcm", "property": "refractive index and optical absorption", "method": {"name": "r²SCAN by independent particles, moved to HSE06's gap, without excitons, local fields, phonons or spin–orbit coupling", "program": "dft", "known_error": "We have no test on magnets, and in our tests on 54 other crystals with direct gaps over 1.2 eV, it missed the refractive index measured below the gap by 3% on average."}, "notes": ["Spin–orbit coupling, which is left out, narrows the band gap by an estimated 0.05 eV, and may move the onsets by as much.", "The onsets share the error of HSE06's gap. We have no test on such magnets, and in our tests on 44 magnetic insulators of 3d metals HSE06 missed the measured gap by 0.7 eV on average.", "The remaining notes are on the crystal's structure and ground state.", "r²SCAN can choose the wrong magnetic order, or give one to a crystal that really has none."], "caution": "Some of these results are doubtful; see the notes after them.", "structure": {"cell": {"a": 5.54, "c": 10.976}, "sites": [["Ag", "4d", 0, 0.5, 0], ["Hg", "4a", 0, 0, 0.25], ["F", "16l", 0.196, 0.696, 0.1307]], "relaxed_in": "r²SCAN", "starting_structure": "a calculated one, made by putting other elements into a structure from the Materials Project or the Crystallography Open Database and relaxing it with the learned potential PET-OMat"}, "values": {"refractive_index_at_long_wavelengths": 1.81, "electronic_permittivity": 3.29, "refractive_index_at_589_nm": 1.89, "refractive_index_at_589_nm_by_polarisation": {"across c": 1.84, "along c": 1.99}, "birefringence_at_long_wavelengths": 0.106, "birefringence_at_589_nm": 0.15, "abbe_number": 10, "onset_of_direct_absorption_at_1_per_μm_eV": 2.98, "onset_above_band_gap_eV": 0.02, "onset_of_direct_absorption_at_10_per_μm_eV": 3.01, "direct_absorption_at_589_nm_per_μm": 0, "efficiency_of_an_ideal_solar_cell_0.5_μm_thick_by_direct_absorption_percent": 2.8}, "ground_state": {"method": "r²SCAN", "program": "dft", "energy_above_hull_meV_per_atom": 0, "magnetic_order": "antiferromagnetic"}, "notes_on_the_results": {"notes": ["Every transition is moved up by 1.71 eV, which makes the least direct gap 2.98 eV, as in HSE06. The band gap in HSE06 is 2.95 eV, and without phonons nothing is absorbed between the two.", "The transition across r²SCAN's least direct gap is forbidden or nearly so: its Kane energy 2|p|²/m is under 0.01 eV. No transition at that point up to 3.0 eV higher has a mean Kane energy of 1 eV. But absorption is strong just above that gap, so the transition across the least direct gap doesn't describe the edge.", "Up to 10 eV, the mean ε₂, smoothed by 0.1 eV, has peaks of 2.1 at 3.1 eV, 2.6 at 4.9 eV, 2.7 at 5.5 eV and 2.4 at 6.2 eV.", "Sunlight (AM1.5G) offers 2.1 mA/cm² above the band gap of 2.95 eV, of which a film 500 nm thick on a mirror, with no reflection at its front, absorbs 1.2. With only the radiative loss of a perfect absorber with that gap, a film's efficiency would be 2.8%. That is as uncertain as the absorption near the edge.", "The shift exceeds the gap that it corrects, so the strength of the absorption near the edge is uncertain. Where that absorption is strong, the index is uncertain too, even at long wavelengths. In a magnet one shift for all transitions is crude, and those within an ion's own shell, which colour many such crystals, are missing. If p, d or f levels of Hg form a band edge, spin–orbit coupling mixes them, which can brighten a weak or forbidden transition, though not one that parity forbids.", "The remaining notes are on the crystal's structure and ground state.", "Without a U, the gap in r²SCAN of a compound with moments on an open d shell can be several times too narrow."]}, "run_times": {"this_property": ["HSE06 single point with band energies (24 atoms, 32 k-points, bands at 1 k-point, spin-polarised): 82 s on 16 vCPUs (AMD EPYC).", "r²SCAN single point with independent-particle optics (24 atoms, 128 k-points, 207 bands, k·p interpolation between the k-points, spin-polarised): 45 s on 16 vCPUs (AMD EPYC).", "r²SCAN single point with independent-particle optics (24 atoms, 128 k-points, 1 k-point for the optics, 31 empty bands, spin-polarised): 71 s on 16 vCPUs (Intel Xeon).", "Together these used 53 vCPU-minutes."]}}